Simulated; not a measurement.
{"formula": "BiMn7O12", "space_group": "Cm", "property": "relaxed structure and formation energy", "method": {"name": "r²SCAN", "program": "dft", "known_error": "On oxides and halides in our tests, it missed measured formation enthalpies by 0.07 eV per atom and volumes by 1% on average. Its competing phases and elements may have used any of our builds. Put on one zero, their energies agreed within 0.13 meV per atom in nine of ten, but about one magnetic run in fifty ended in another state."}, "notes": ["A learned potential took the relaxation's first steps, and DFT finished it. No distortion of lower symmetry was looked for, except any that an order of spins or orbitals brings, so the crystal may be unstable against one.", "The values with spin–orbit coupling rest on a further run, with no atom moved and the spins started along c. All the others leave it out. In our tests on four compounds of Pb, formation energies lay 0.12 eV per atom below measured enthalpies on average without the coupling, and 0.03 below with it.", "The hull is built from a list of measured and predicted phases of these elements, in the same method. Most of those were relaxed by a learned potential and then loosely by DFT, which in a few left the potential's cell as it was.", "In our tests the cohesive energies of 22 transition metals missed by 0.4 eV per atom on average, and a compound carries its elements' errors in proportion.", "Without spin–orbit coupling, which lowers free atoms of Tl, Pb, Bi and Po, the cohesive energy is too high.", "The states at the Fermi level are averaged over about 0.1 eV.", "A label such as Mn1 counts that element's sites, in the structure's order.", "Without a U, r²SCAN can turn an insulating oxide or halide with moments into a metal.", "r²SCAN can give a metal moments that are too large, or that the real one lacks, and can choose the wrong order.", "r²SCAN's large moments on Mn made several metals' volumes over 5% too large in our tests."], "caution": "Some of these results are doubtful; see the notes after them.", "values": {"formation_energy_eV_per_atom": -1.965, "energy_above_hull_meV_per_atom": 30, "cohesive_energy_eV_per_atom": 4.91, "band_gap_eV": 0.0, "states_at_fermi_level_per_eV_per_atom": 0.16, "unenhanced_sommerfeld_coefficient_mJ_per_K2_per_mol_of_atoms": 0.37, "density_g_per_cm3": 6.3, "volume_Å3_per_atom": 10.35, "magnetic_order": "ferromagnetic", "kind_of_order_is_decided_in_this_method": false, "net_moment_μB_per_formula_unit": 28.0, "formation_energy_with_spin_orbit_eV_per_atom": -1.94, "band_gap_with_spin_orbit_eV": 0.0, "states_at_fermi_level_with_spin_orbit_per_eV_per_atom": 0.16, "dimensions_of_bonding": 3, "is_polar": true, "nearest_neighbours_Å": {"Mn–O": 1.91, "Bi–O": 2.37}, "neighbours": {"Bi": "12 O at 2.37 to 2.97 Å [BiO₁₂ icosahedron]", "Mn1 and Mn3": "6 O (4 at 1.91 to 1.95 and 2 at 2.75 to 2.76 Å) [MnO₄ square, angles 84 to 95°; 2 more O at 2.84 to 2.85 Å]", "Mn2": "8 O (4 at 1.93 to 1.94 and 4 at 2.73 to 2.86 Å) [MnO₄ square, angles 86 to 95°; 4 more O at 3.30 to 3.38 Å]", "Mn4 and Mn5": "6 O at 1.96 to 2.03 Å [MnO₆ octahedron, angles 86 to 96°]", "O1, O6 and O8": "4 Mn (3 at 1.91 to 1.98 and 1 at 2.73 to 2.76 Å) and 1 Bi at 2.77 to 2.97 Å", "O2 and O3": "4 Mn (3 at 1.93 to 2.01 and 1 at 2.79 to 2.80 Å) and 1 Bi at 2.56 to 2.77 Å", "O4, O5 and O7": "3 Mn at 1.94 to 2.03 Å and 1 Bi at 2.37 to 2.56 Å"}, "shortest_distances_of_other_pairs_Å": {"Bi–Mn": 3.09, "Mn–Mn": 3.2}, "lowest_mixture_of_other_formulas": [{"formula": "Mn3O4", "space_group": "I4_1/amd", "share_of_atoms": 0.438, "formation_energy_eV_per_atom": -2.083}, {"formula": "BiMn2O5", "space_group": "Pbam", "share_of_atoms": 0.4, "formation_energy_eV_per_atom": -1.869, "structure_is_from": "the Materials Project"}, {"formula": "Mn5O8", "space_group": "C2/m", "share_of_atoms": 0.163, "formation_energy_eV_per_atom": -2.068, "structure_is_from": "the Materials Project"}], "energy_above_that_mixture_meV_per_atom": 30}, "structure": {"cell": {"a": 10.558, "b": 7.449, "c": 7.464, "beta": 135.14}, "sites": [["Bi", "2a", 0.0087, 0, 0.007], ["Mn", "2a", 0.0318, 0, 0.5038], ["Mn", "2a", 0.5289, 0, 0.0038], ["Mn", "2a", 0.5355, 0, 0.5147], ["Mn", "4b", 0.2793, 0.2434, 0.0079], ["Mn", "4b", 0.285, 0.2506, 0.5063], ["O", "2a", 0.2112, 0, 0.8673], ["O", "2a", 0.2063, 0, 0.4865], ["O", "2a", 0.8547, 0, 0.5143], ["O", "2a", 0.8575, 0, 0.1345], ["O", "4b", 0.033, 0.3073, 0.1828], ["O", "4b", 0.0318, 0.3121, 0.8294], ["O", "4b", 0.2292, 0.326, 0.7039], ["O", "4b", 0.3496, 0.1782, 0.3245]], "relaxed_in": "r²SCAN", "before_relaxation": {"source": "a calculated one from the Materials Project", "space_group": "Cm", "cell": {"a": 10.743, "b": 7.522, "c": 7.625, "beta": 134.65}, "sites": [["Bi", "2a", 0, 0, 0], ["Mn", "2a", 0.0271, 0, 0.502], ["Mn", "2a", 0.5323, 0, 0.0149], ["Mn", "2a", 0.536, 0, 0.5143], ["Mn", "4b", 0.2765, 0.242, 0.0114], ["Mn", "4b", 0.2837, 0.2488, 0.5094], ["O", "2a", 0.1977, 0, 0.8626], ["O", "2a", 0.2063, 0, 0.4933], ["O", "2a", 0.8432, 0, 0.4999], ["O", "2a", 0.8584, 0, 0.1345], ["O", "4b", 0.0178, 0.3082, 0.1743], ["O", "4b", 0.0412, 0.3088, 0.8494], ["O", "4b", 0.2298, 0.3272, 0.6997], ["O", "4b", 0.3527, 0.1802, 0.3406]]}}, "measured": ["The measured magnetic order is antiferromagnetic, in a modulated E-type pattern on the B sites, at 1.5 K, by neutron diffraction, on a powder (Gauzzi et al., arXiv:1106.4455, 2011).", "A real order can be non-collinear, or repeat over a longer distance than any of the few arrangements that are calculated."], "notes_on_the_results": {"notes": ["Through its 12 O, Bi shares faces with 8 Mn, edges with 6 Mn, and corners with 8 Mn. Through its 6 to 8 O, each Mn shares faces with 0 to 2 Bi, edges with 0 to 2 Bi and 4 to 11 Mn, and corners with 0 to 4 Bi and 0 to 8 Mn.", "The formation energy is relative to rhombohedral Bi, antiferromagnetic δ-Mn (lower in r²SCAN than its usual form) and O₂ molecules.", "Another structure of this formula, one from the Materials Project in space group Im-3, lies 2 meV per atom above the crystal, which counts as a tie, and has nearly the same volume.", "The relaxed crystal is itself among the listed phases, one from the Materials Project, and the Materials Project or the COD lists a sample in its space group.", "The magnetic order is undecided, since the lowest states are too close to rank with confidence."]}, "run_times": {"relaxation_and_ground_state": ["The learned potential PET-OMat, first guess at the structure, which DFT may not use (20 atoms): 17 s on 4 vCPUs (Intel Xeon).", "r²SCAN single point (20 atoms, 45 k-points, spin-polarised): 31 s on 4 vCPUs (AMD EPYC).", "r²SCAN single point, 55 runs (spin-polarised): from 12 s (20 atoms, 5×5×5 k-mesh, light settings) to 95 s (40 atoms, 240 k-points) on 16 vCPUs, summing to 22 min.", "r²SCAN relaxation, 10 runs (spin-polarised): from 53 s (20 atoms, 192 k-points, 6 steps) to 2.2 min (40 atoms, 96 k-points, 14 steps) on 16 vCPUs, summing to 13 min.", "r²SCAN single point with band energies, 3 runs (20 atoms, 480 k-points, spin-polarised): from 66 s (bands at 37 k-points) to 1.9 min (bands at 282 k-points) on 16 vCPUs, summing to 4.8 min.", "r²SCAN single point with density of states (20 atoms, 100 k-points, 800-point k-mesh for the density of states, spin-polarised): 63 s on 16 vCPUs (AMD EPYC).", "r²SCAN+SOC single point with density of states (20 atoms, 100 k-points, 800-point k-mesh for the density of states): 3.0 min on 16 vCPUs (AMD EPYC).", "Together these used 12 vCPU-hours."]}}